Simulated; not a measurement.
{"formula": "La3B2N5", "space_group": "P2_1/c", "property": "vacancy", "of": {"defect": "La vacancy", "site": ["La", "4e", 0.005, 0.1101, 0.1235], "charge": 0}, "method": {"name": "r²SCAN supercell, relaxed in a fixed cell", "program": "dft", "known_error": "In 25 pure metals the vacancy's energy was 0.3 eV from the measured one on average and up to 1.1 eV off, and five vacancies other than O's in compounds with a gap were 0.2 to 1.1 eV too low; no alloy or metallic compound was checked, and of magnetic compounds only two oxides, whose O vacancies were 0.3 and 0.9 eV too high."}, "notes": ["It is in a supercell of 160 atoms that repeats every 12.3 Å.", "In the compound the chemical potential of La is at most its element's, and wherever it is lower, the vacancy costs less by as much.", "Only the neutral defect was calculated, though in a crystal with a gap a charged one may cost less.", "An element's sites are numbered in the order in which the structure lists them.", "The remaining notes are on the crystal's structure and ground state.", "The gap in r²SCAN is typically 20 to 30% too narrow, by our tests."], "values": {"formation_energy_with_its_atom_put_in_its_element_eV": 7.64, "the_same_with_no_atom_moved_eV": 9.94, "element_as": "double hcp La (space group P6_3/mmc)", "change_of_net_moment_muB": 1.0}, "structure": {"cell": {"a": 9.688, "b": 14.803, "c": 7.646, "beta": 89.97}, "sites": [["La", "4e", 0.005, 0.1101, 0.1235], ["La", "4e", 0.0112, 0.1121, 0.6296], ["La", "4e", 0.2991, 0.1931, 0.8783], ["La", "4e", 0.3177, 0.5341, 0.138], ["La", "4e", 0.3257, 0.5304, 0.6171], ["La", "4e", 0.3269, 0.7469, 0.8764], ["B", "4e", 0.0944, 0.748, 0.624], ["B", "4e", 0.2305, 0.1055, 0.3761], ["B", "4e", 0.4395, 0.1421, 0.5341], ["B", "4e", 0.4403, 0.1459, 0.2215], ["N", "4e", 0.0549, 0.236, 0.8777], ["N", "4e", 0.1384, 0.0292, 0.3758], ["N", "4e", 0.1572, 0.0208, 0.8686], ["N", "4e", 0.1615, 0.6624, 0.1214], ["N", "4e", 0.1845, 0.6674, 0.6278], ["N", "4e", 0.2869, 0.1385, 0.5454], ["N", "4e", 0.2878, 0.1407, 0.2092], ["N", "4e", 0.4757, 0.6015, 0.837], ["N", "4e", 0.4737, 0.6092, 0.4105], ["N", "4e", 0.4942, 0.6857, 0.1207]], "relaxed_in": "r²SCAN", "starting_structure": "a measured one from the Crystallography Open Database"}, "ground_state": {"method": "r²SCAN", "program": "dft", "energy_above_hull_meV_per_atom": 0, "magnetic_order": "none"}, "notes_on_the_results": {"notes": ["Of the sites that DFT relaxed, the cheapest is La1.", "Relaxing moves the nearest atoms: 7 N by between 0.70 Å inwards and 0.42 Å outwards; 2 B by between 0.02 Å inwards and 0.28 Å outwards. That counts only the distance from the site, and the whole move is up to 2.40 Å. The distances that shorten by 0.4 Å or more, to under 3.6 Å, are 1 La–N from 2.90 to 2.45 Å, 1 N–N from 3.34 to 1.30 Å, 1 La–N from 5.16 to 2.76 Å, 1 La–N from 5.08 to 3.28 Å, 1 La–N from 5.08 to 3.56 Å, 1 N–N from 3.68 to 3.19 Å and 2 more, which may include new bonds.", "The crystal's gap in r²SCAN is 1.44 eV, and the vacancy leaves 2.0 electrons in it, about 0.5 eV above the valence band. Further filled levels lie up to about 0.2 eV above the valence band.", "A learned potential (PET-OMat) gave DFT its first guesses. It also pushed the atoms around this vacancy to look for other minima, and the lowest that it reached in that way led DFT to the form that counts. Such a search can miss a still lower one. 24 further starting structures for DFT, on three of the sites, had a new bond between two of the vacancy's anions, or one anion moved into the empty site. Those gave no clearly lower form. Also relaxed: La6 from its first guess, 0.27 eV higher (its largest move is N's 0.38 Å); La4 from a starting structure with an anion in the empty site, 0.28 eV higher (its largest move is N's 2.21 Å, its shortest new contact is N–N at 1.31 Å and its highest filled level lies about 0.4 eV above the valence band); La4 from its first guess, 0.61 eV higher (its largest move is N's 0.43 Å and its shortest new contact is La–N at 2.65 Å); La1 from its first guess, 0.86 eV higher; La6 from a starting structure with bonded anions, 0.93 eV higher; La3, 0.94 eV higher; La1 from a starting structure with an anion in the empty site, 0.97 eV higher; La6 from a starting structure with an anion in the empty site, 1.00 eV higher; La2, 1.01 eV higher; La1 from a starting structure with bonded anions, 1.44 eV higher; La4 from a starting structure with bonded anions, 1.46 eV higher; La6 from a starting structure with an anion in the empty site, 1.52 eV higher; and 5 more. A further site was relaxed only with that potential, which can't rule out La5."]}, "run_times": {"this_property": ["Choice of a supercell: 2 s on 16 vCPUs (AMD EPYC).", "The learned potential PET-OMat, relaxations of a supercell with a vacancy (159 atoms, 6 defect positions): 6.3 min on 16 vCPUs (AMD EPYC).", "r²SCAN relaxation in a fixed cell, 71 runs (4 k-points): from 81 s (159 atoms, 5 steps) to 17 min (159 atoms, spin-polarised, 16 steps) on 16 vCPUs, summing to 4.9 h.", "r²SCAN single point, 112 runs: from 23 s (80 atoms, 8 k-points) to 3.0 min (159 atoms, 4 k-points, spin-polarised) on 16 vCPUs (AMD EPYC), summing to 3.7 h.", "Together these used 139 vCPU-hours.", "Its runs, timed or not, include those on the perfect crystal, but not any shared ones behind its element's energy."]}}